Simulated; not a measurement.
{"formula": "CaAl4S7", "space_group": "Pmn2_1", "property": "point defect", "of": {"defect": "interstitial S"}, "method": {"name": "HSE06 supercell at one k-point, with the atoms held where r²SCAN left them after a search in PBEsol, and corrected for its size", "program": "VASP 6.6.1, with our DFT code for the band gap and the permittivities, and pydefect 0.10.1 for the correction"}, "notes": ["Charges from +4 to −2 were calculated, in a supercell of 96 atoms whose images lie 12.5 Å apart. There, at one mean-value k-point, away from Γ, VASP relaxed 23 defect structures with PBEsol, and then, with r²SCAN, the best at each charge that the defect held. A relaxation stops, often at its first step in the second functional, once it is predicted to gain under 4 meV more in the first or 8 meV in the second, and that gain is counted. One that runs out of steps may have up to 50 meV left. The size correction (after Kumagai and Oba) uses a static permittivity of 6.9 to 8.2 by axis.", "VASP then ran HSE06 on six of the defect's structures and on the perfect cell, with the atoms held. Those are the states that were stable in r²SCAN or might become so, and the hybrid hasn't tested any other charge. The valence-band top is the perfect cell's highest level, moved by r²SCAN's step from its k-point to the true top, and the gap of 4.5 eV is HSE06's by our DFT code.", "The remaining notes are on the crystal's structure and ground state.", "The gap in r²SCAN is typically 20 to 30% too narrow, by our tests."], "caution": "Some of these results are doubtful; see the notes after them.", "structure": {"cell": {"a": 15.119, "b": 6.263, "c": 6.065}, "sites": [["Ca", "2a", 0, 0.0793, 0], ["Al", "4b", 0.1203, 0.6522, 0.2228], ["Al", "4b", 0.2493, 0.8352, 0.7341], ["S", "2a", 0, 0.812, 0.3603], ["S", "4b", 0.1184, 0.7286, 0.8612], ["S", "4b", 0.1191, 0.3064, 0.3114], ["S", "4b", 0.2448, 0.8176, 0.3543]], "relaxed_in": "r²SCAN", "starting_structure": "a guess, made by putting other elements into another crystal's structure, and relaxing or resizing it with learned potentials"}, "values": {"host_band_gap_eV": 4.52, "stable_charges": [2, 0, -2], "transition_levels": [{"charges": "+2/0", "above_valence_band_eV": 1.34, "below_conduction_band_eV": 3.18}, {"charges": "0/-2", "above_valence_band_eV": 2.67, "below_conduction_band_eV": 1.85}]}, "ground_state": {"method": "r²SCAN", "program": "our DFT code", "energy_above_hull_meV_per_atom": 53, "magnetic_order": "none"}, "notes_on_the_results": {"notes": ["As the Fermi level rises through the gap, the defect's charge goes from +2 to 0, then −2. (+2/0) lies 1.34 eV above the valence-band top and 3.18 eV below the conduction-band bottom. It takes more than one electron at once (negative U), and there the charge +1 lies 0.12 eV higher. (0/−2) lies 2.67 eV above the valence-band top and 1.85 eV below the conduction-band bottom. It takes more than one electron at once (negative U), and there the charge −1 lies 0.41 eV higher.", "Counting from the valence-band top, the study from r²SCAN's energies, in the same gap, has (+2/0) at 1.31 eV; (0/−2) at 2.68 eV.", "At a charge of −2, it has 2 Al at 2.31 Å and 1 Ca at 2.56 Å, and 2 Al atoms have moved 0.8 Å towards it. At a charge of 0, it has 1 S at 2.13 Å and 1 Al at 2.36 Å. At a charge of +2, it has 2 S at 2.09 Å, and one Ca atom has moved 2.1 Å away from it.", "Only its likeliest places were calculated, so a lower one may have been missed. At a charge of +2 it has pushed one Ca so far that it may have taken that atom's site, and left that atom as the interstitial. The two may then cost less apart. Only the nearest neighbours are listed, so longer bonds may be left out.", "HSE06 often makes so wide a gap too narrow, by a few tenths of an eV or, in the widest, by over 2 eV, so levels may lie further from one edge or both than is given, and one just inside the true gap may be missed."], "on_the_method": {"known_error": "This sort of defect wasn't checked systematically, but donors' levels deeper than 0.1 eV were 0.3 eV from measured ones on average, and anion vacancies' 0.5 eV."}}, "run_times": {"this_property": ["Our DFT code, r²SCAN single point (24 atoms, 18 k-points): 22 s on 4 vCPUs (AMD EPYC).", "Our DFT code, HSE06 single point with band energies (24 atoms, 12 k-points, bands at 5 k-points): 2.7 min on 16 vCPUs (AMD EPYC).", "Our DFT code, r²SCAN single point with band energies (24 atoms, 36 k-points, bands at 4 k-points): 35 s on 4 vCPUs (AMD EPYC).", "Our DFT code, r²SCAN DFPT Γ-point phonons, permittivity and Born charges with their ground state (24 atoms, 18 k-points, further k-points of its own for the field's response): 76 s on 16 vCPUs (AMD EPYC).", "pydefect, finite-size charge corrections, 29 runs: 2 to 3 s each on 4 vCPUs (AMD EPYC), summing to 65 s.", "Its runs, timed or not, include those on the perfect crystal, and the semilocal search for the defect's structures."]}}